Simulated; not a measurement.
{"formula": "YSc2In3", "space_group": "P4/mmm", "property": "Bader charges", "method": {"name": "r²SCAN, with Bader's analysis of the density", "program": "our DFT code", "known_error": "In our tests on over 100 crystals, our DFT code's and VASP's mean charges of an element differed by 0.01 e in the median, and by about 0.3 e at most, in perchlorates, where our DFT code's match a calculation with all the electrons."}, "notes": ["Sites are numbered by element in the order of the structure's list, and are given only where an element's atoms differ by 0.05 e or more.", "A Bader charge is not an oxidation state: in a salt it's usually smaller, and in an alloy it also counts how the atoms share the space.", "Our own script averages the atoms' charges, and gives any maximum of the density on a bond between two like atoms of a non-metal or metalloid to those atoms.", "Electrons between the atoms, as in an electride, count as an atom's unless the density has a maximum there."], "caution": "The crystal's structure or ground state is in some doubt; see the notes after the results.", "structure": {"cell": {"a": 3.593, "c": 10.991}, "sites": [["Y", "1a", 0, 0, 0], ["Sc", "2g", 0, 0, 0.3425], ["In", "1d", 0.5, 0.5, 0.5], ["In", "2h", 0.5, 0.5, 0.1843]], "relaxed_in": "r²SCAN", "starting_structure": "a calculated one from the Alexandria database"}, "values": {"mean_charges_e": {"Y": 1.34, "Sc": 1.33, "In": -1.33}, "charges_of_unlike_sites_e": {"In1": -1.3, "In2": -1.35}, "mean_basin_volumes_Å3": {"Y": 18.6, "Sc": 13.6, "In": 32.0}}, "ground_state": {"method": "r²SCAN", "program": "our DFT code", "energy_above_hull_meV_per_atom": 41, "magnetic_order": "antiferromagnetic", "kind_of_order_is_decided_in_this_method": false}, "notes_on_the_results": {"notes": ["The remaining notes are on the crystal's structure and ground state.", "The magnetic order is undecided, since the lowest states are too close to rank with confidence. DFT often gives a metal weak moments that the real one lacks, so this one's may not be real."]}, "run_times": {"this_property": ["Our DFT code, r²SCAN single point with Bader charges (12 atoms, 392 k-points, spin-polarised): 35 s on 16 vCPUs (AMD EPYC)."]}}